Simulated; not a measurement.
{"formula": "FeAl2", "space_group": "I4/mmm", "property": "phonon spectrum", "method": {"name": "harmonic phonons by finite displacements in r²SCAN", "program": "The DFT code for the forces and phonopy 4.13 for the interpolation, with our own scripts for the force constants and sums", "known_error": "In our tests on crystals that r²SCAN makes magnetic metals, the highest optical frequency at Γ, without any longitudinal shift, was typically 4% from the measured one and at worst 19% (12 crystals), but it gave a stable ferromagnet (hcp Co) a large imaginary mode in two programs."}, "notes": ["The force constants are from frozen waves at 18 distinct wavevectors, on a superlattice that is at least 11 Å across.", "Its magnetic state has less symmetry than its space group, as has any distortion that comes with it, which can split modes, and where it makes two kinds of one named point, the softer is listed.", "The electrons are smeared by 0.15 eV, which weakens any anomaly that comes from the Fermi surface.", "The sums over the modes are given whether or not the crystal survives to each temperature, and leave out anharmonicity, thermal expansion, the electrons' part and the spins' part.", "The k-points can move a metal's low modes far: in our tests a denser mesh raised one by half in one metal, and made a large imaginary one real in another.", "The spectrum is that of this magnetic state, and weak moments that the real metal lacks could hide an instability.", "An instability that the Fermi surface causes between the calculated wavevectors could be missed, as could a weak one to a uniform strain.", "The Debye temperature is that of a Debye spectrum with the same mean frequency, and can lie far from the usual one, which rests on the sound waves.", "The dispersion's lines are in the reciprocal axes of the conventional cell, and run from Γ up to the wave that doubles the primitive cell. A point with * is interpolated, which is least sure for the lowest branches, and can make a real mode imaginary. The moments make some equivalent directions unlike. Each line is only one of those, and its indices don't say which.", "Wavevectors q are in the reciprocal axes of the conventional cell.", "The remaining notes are on the crystal's structure and ground state.", "r²SCAN can give a metal moments that are too large, or that the real one lacks, and can choose the wrong order."], "caution": "Some of these results are doubtful; see the notes after them.", "structure": {"cell": {"a": 2.998, "c": 8.444}, "sites": [["Fe", "2a", 0, 0, 0], ["Al", "4e", 0, 0, 0.3462]], "relaxed_in": "r²SCAN", "starting_structure": "a calculated one, made by putting other elements into a structure from the Materials Project or the Crystallography Open Database and relaxing it with the learned potential PET-OMat"}, "values": {"has_imaginary_modes": false, "highest_frequency_cm-1": 480, "optical_frequencies_at_gamma_cm-1": [273, 300, 304, 334, 337, 471], "frequencies_at_zone_boundary_cm-1": {"q = (1/2, 0, 1/2)": [167, 232, 244, 275, 290, 291, 320, 427, 443], "q = (0, 0, 1)": [170, 199, 199, 220, 222, 353, 356, 387, 408], "q = (1/2, 1/2, 0)": [202, 202, 223, 285, 312, 328, 371, 397, 404]}, "dispersion_cm-1": {"(ζ, 0, 0)": {"ζ = 0": [0, 0, 0, 273, 300, 304, 334, 337, 471], "ζ = 1/4*": [145, 153, 189, 223, 304, 321, 362, 370, 473], "ζ = 1/2": [130, 244, 267, 274, 283, 297, 326, 390, 466], "ζ = 3/4*": [93, 223, 228, 239, 284, 334, 340, 391, 426], "ζ = 1": [170, 199, 199, 220, 222, 353, 356, 387, 408]}, "(ζ, ζ, 0)": {"ζ = 0": [0, 0, 0, 273, 300, 304, 334, 337, 471], "ζ = 1/8*": [81, 118, 147, 244, 309, 332, 343, 344, 469], "ζ = 1/4": [150, 196, 207, 266, 313, 339, 340, 355, 462], "ζ = 3/8*": [178, 190, 246, 295, 317, 320, 361, 366, 433], "ζ = 1/2": [202, 202, 223, 285, 312, 328, 371, 397, 404]}, "(0, 0, ζ)": {"ζ = 0": [0, 0, 0, 273, 300, 304, 334, 337, 471], "ζ = 1/4*": [60, 60, 68, 292, 295, 305, 339, 341, 467], "ζ = 1/2": [116, 116, 121, 272, 275, 346, 349, 356, 450], "ζ = 3/4*": [156, 166, 166, 245, 247, 351, 354, 382, 423], "ζ = 1": [170, 199, 199, 220, 222, 353, 356, 387, 408]}}, "density_of_states": {"bin_width_cm-1": 25, "percent_of_modes": [0, 0, 0, 1, 3, 3, 4, 5, 7, 9, 7, 14, 12, 7, 6, 8, 5, 5, 3, 0]}, "mean_frequency_cm-1": 292, "mean_frequency_by_element_cm-1": {"Fe": 245, "Al": 316}, "debye_temperature_of_the_mean_frequency_K": 560, "widest_gap_cm-1": 0, "zero_point_energy_meV_per_atom": 54.3, "vibrational_free_energy_meV_per_atom": {"50 K": 54, "100 K": 53, "200 K": 45, "298 K": 29, "600 K": -61, "1000 K": -237}, "vibrational_entropy_J_per_K_mol_atoms": {"50 K": 0.5, "100 K": 3.4, "200 K": 12.2, "298 K": 19.9, "600 K": 35.8, "1000 K": 48.2}, "isochoric_heat_capacity_J_per_K_mol_atoms": {"50 K": 1.6, "100 K": 7.9, "200 K": 17.4, "298 K": 21.0, "600 K": 23.9, "1000 K": 24.5}, "isochoric_specific_heat_at_298_K_J_per_g_K": 0.573, "mean_on_site_force_constant_N_per_m": {"Fe": 216, "Al": 171}, "rms_displacement_along_one_axis_at_298_K_Å": {"Fe": 0.059, "Al": 0.068}, "rms_displacement_along_one_axis_at_0_K_Å": {"Fe": 0.037, "Al": 0.047}, "rms_displacement_by_axis_at_298_K_Å": {"Fe": {"c": 0.07, "perpendicular to c": 0.053}, "Al": {"c": 0.066, "perpendicular to c": 0.069}}}, "ground_state": {"method": "r²SCAN", "program": "dft", "energy_above_hull_meV_per_atom": 0, "magnetic_order": "antiferromagnetic"}, "notes_on_the_results": {"notes": ["The zone's boundary is listed only where a wave doubles the cell. The softest mode there has 73% of its kinetic energy on Fe and 27% on Al. Fe moves furthest.", "The spectrum has no gap wider than 6 cm⁻¹.", "It's calculated as a metal, without LO–TO splitting, so if the real crystal has a gap, the top of each band of modes may be too low.", "The forces are those of its calculated antiferromagnetic order at 0 K.", "The remaining notes are on the crystal's structure and ground state.", "Learned potentials relaxed some other structures of this formula and put them higher, and DFT didn't calculate them, so one may still be lower."]}, "run_times": {"this_property": ["r²SCAN single point, 6 runs (6 atoms, 2,048 k-points, spin-polarised): 52 s to 2.9 min each on 4 vCPUs, summing to 12 min.", "r²SCAN single point, 51 runs (spin-polarised): from 20 s (6 atoms, 2,048 k-points) to 5.2 min (24 atoms, 512 k-points) on 16 vCPUs, summing to 98 min.", "r²SCAN single point (12 atoms, 1,024 k-points, spin-polarised): 4 s on one H100 GPU.", "phonopy, phonon spectrum and thermal properties from given force constants (3 atoms): 2 s on 4 vCPUs (Intel Xeon).", "phonopy, phonon density of states from given force constants (3 atoms): 2 s on 4 vCPUs (AMD EPYC).", "phonopy, phonon dispersion from given force constants (3 atoms): 2 s on 4 vCPUs (AMD EPYC).", "Together these used 27 vCPU-hours and 4 s of an H100."]}}